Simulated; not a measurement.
{"formula": "RbCaFe4As4", "space_group": "P4/mmm", "property": "surface energy and work function", "of": {"face": "(1 0 0)", "terminations": ["RbFe2As2, with CaFe2As2 at 1.95 Å beneath it as cut", "CaFe2As2, with RbFe2As2 at 1.96 Å beneath it as cut"]}, "method": {"name": "r²SCAN on a slab", "program": "dft", "known_error": "In our r²SCAN tests on four faces of Fe and Ni, work functions were 0.25 to 1.0 eV too low, and Fe's mean surface energy matched measurement; other magnets' are untested."}, "notes": ["The slab was started in the crystal's magnetic order, and no other was tried at the face.", "The surface stress is rough: in our test on one face of a metal, it went from 0.8 to 1.9 N/m with the mesh and the thickness.", "The moments are sizes, for each element's outermost atoms, however deep those lie. Each is within a sphere whose radius is about 0.4 of its atom's shortest bond, so a change in that bond at the face changes the value by that alone.", "The cut breaks 7.6 Ca–As (3.16 to 3.24 Å), 7.6 Fe–As (2.41 to 2.44 Å), 7.6 Fe–Fe (2.72 to 2.81 Å) and 7.6 Rb–As (3.53 to 3.60 Å) bonds per nm², for the two new faces together.", "The slab's two sides differ, so its energy and stress are their means, and any pair of numbers is in the order of the terminations.", "The slab is bare and stoichiometric. A learned potential (PET-OMat) chose its cut and starting positions, from which r²SCAN relaxed it, with its middle held. A reconstruction may have been missed, and no other thickness was tried.", "The remaining notes are on the crystal's structure and ground state.", "r²SCAN puts the magnetic metals Cr, Fe and Co too low in energy beside many of their compounds, so one that has been made can seem unstable, most of all where that element is among its competing phases.", "In square sheets of Fe in tetrahedra, r²SCAN gives moments that are too large, and often a gap. Real crystals with such sheets are mostly metals, with smaller moments or, as in FeSe and LiFeAs, no magnetic order.", "r²SCAN can give a metal moments that are too large, or that the real one lacks, and can choose the wrong order."], "caution": "The crystal's structure or ground state is in some doubt; see the notes after the results.", "structure": {"cell": {"a": 3.911, "c": 13.468}, "sites": [["Rb", "1a", 0, 0, 0], ["Ca", "1d", 0.5, 0.5, 0.5], ["Fe", "4i", 0, 0.5, 0.272], ["As", "2g", 0, 0, 0.3804], ["As", "2h", 0.5, 0.5, 0.1669]], "relaxed_in": "r²SCAN", "starting_structure": "a calculated one from the Materials Project", "slab": {"atoms": 60, "thickness_A": 11.7, "surface_cell": {"a": 7.82, "b": 13.47, "gamma": 90.0}}}, "values": {"mean_surface_energy_J_per_m2": 0.95, "work_function_eV": [3.47, 4.6], "mean_tensile_surface_stress_averaged_over_directions_N_per_m": 0.0, "outer_atoms_move_out_from_slab_middle_A": [{"Rb": -0.09, "As": 0.14, "Fe": -0.29}, {"Fe": -0.17, "Ca": -0.16, "As": 0.45}], "moment_within_spheres_of_topmost_atoms_μB": [{"Fe": 2.82}, {"Fe": 2.68}], "their_moment_within_spheres_in_the_crystal_μB": [{"Fe": 2.85}, {"Fe": 2.85}]}, "ground_state": {"method": "r²SCAN", "program": "dft", "energy_above_hull_meV_per_atom": 25, "magnetic_order": "antiferromagnetic"}, "notes_on_the_results": {"notes": ["The remaining notes are on the crystal's structure and ground state.", "In its magnetic order, a distortion strains the crystal by up to 1.7%, which is averaged out in the structure that is given."]}, "run_times": {"this_property": ["The learned potential PET-OMat, first guess at the structure, which DFT may not use (20 atoms): 6 s on 4 vCPUs (AMD EPYC).", "The learned potential PET-OMat, screening and relaxations of candidate slabs, 3 runs (at most 96 atoms): from 53 s (1 face) to 1.9 min (8 faces) on 16 vCPUs, summing to 3.8 min.", "r²SCAN relaxation in a fixed cell, 4 runs (spin-polarised, cell with vacuum): from 91 s (20 atoms, 49 k-points, 4 steps) to 32 min (60 atoms, 15 k-points, 12 steps) on 16 vCPUs (Intel Xeon), summing to 45 min.", "r²SCAN single point, 7 runs (spin-polarised): from 52 s (20 atoms, 500 k-points) to 12 min (60 atoms, 28 k-points, cell with vacuum) on 16 vCPUs (Intel Xeon), summing to 31 min.", "Together these used 21 vCPU-hours.", "These runs were for 4 cuts of its faces together."]}}